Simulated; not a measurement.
{"formula": "Li4MgRh3O8", "space_group": "R-3m", "property": "orbital make-up of the electronic states", "method": {"name": "r²SCAN, with Löwdin's projections of the states", "program": "our DFT code", "known_error": "In our tests on 61 crystals, our DFT code and VASP agreed within 0.05 eV on a centre and 1 point on a share nine times in ten, but another choice of orbitals often changes a share by 10 to 60% of itself, and typically moves a centre by 0.1 eV, or by 0.3 for an early metal's d and 0.7 for a metal's p."}, "notes": ["Our DFT code projects the states on free atoms' orbitals, made orthogonal by Löwdin's method, and our own script averages over energy, so counts and shares are approximate.", "A shell's centre is the mean energy of the middle 80% of its filled states, over all its element's atoms, and its marks are the means around their 10% and 90% points. Its count includes its share of the bonds, so a formally empty shell has one too.", "What a shell has below the lowest energy that is counted, as in the 2s bands of N, O and F, is left out, so its count can be short.", "Energies are from the Fermi level, and states are counted down to −12 eV. A shell may have gaps between its marks, so its centre is a mean and needn't be a level. Weight in a distant band can pull a mark far out, and the centre too.", "Densities of states are of both spins, and are converged to about 5%, except beside narrow peaks and in dips. Those at the Fermi level are averaged over about 0.1 eV, so beside a steep edge they take in its tail.", "The rest of the states lies in shells that aren't named, such as most elements' outer s, or in no orbital, as between the atoms. Most metals' empty p shells aren't projected on, so their neighbours' counts and shares take in part of that weight.", "The remaining notes are on the crystal's structure and ground state.", "Without a U, r²SCAN can turn an insulating oxide or halide with moments into a metal.", "r²SCAN can give a metal moments that are too large, or that the real one lacks, and can choose the wrong order."], "caution": "The crystal's structure or ground state is in some doubt; see the notes after the results.", "structure": {"cell": {"a": 5.991, "c": 14.259}, "sites": [["Li", "3a", 0, 0, 0], ["Li", "9e", 0.5, 0, 0], ["Mg", "3b", 0, 0, 0.5], ["Rh", "9d", 0.5, 0, 0.5], ["O", "6c", 0, 0, 0.2437], ["O", "18h", 0.1639, 0.8361, 0.0896]], "relaxed_in": "r²SCAN", "starting_structure": "a calculated one from the Alexandria database"}, "values": {"filled_shells": {"Rh 4d": {"electrons_per_atom": 7.2, "centre_eV": -2.85, "lower_mark_eV": -6.4, "upper_mark_eV": -0.5}, "O 2p": {"electrons_per_atom": 5.1, "centre_eV": -4.21, "lower_mark_eV": -6.4, "upper_mark_eV": -1.4}}, "states_at_the_fermi_level_per_eV_per_atom": 0.07, "mean_states_per_eV_per_atom_in_ranges_from_the_fermi_level": {"−1.5 to 0 eV": 0.65, "−0.3 to 0 eV": 0.13, "0 to 0.3 eV": 0.21, "0 to 1.5 eV": 0.042}, "shares_at_the_fermi_level_percent": {"Rh 4d": 61, "O 2p": 36, "the rest": 3}, "states_at_the_fermi_level_per_eV_per_atom_of_its_element": {"Rh 4d": 0.23, "O 2p": 0.051}}, "ground_state": {"method": "r²SCAN", "program": "our DFT code", "energy_above_hull_meV_per_atom": 0, "magnetic_order": "antiferromagnetic", "kind_of_order_is_decided_in_this_method": false}, "notes_on_the_results": {"notes": ["Within 1.5 eV of the Fermi level the density of states, per eV and atom and averaged over about 0.1 eV, is highest (1.24) at −0.55 eV. It stays above half of that from −1.08 to −0.33 eV. Within 1.5 eV of the Fermi level it is lowest (0.000) at +1.05 eV.", "The remaining notes are on the crystal's structure and ground state.", "The magnetic order is undecided, since the lowest states are too close to rank with confidence.", "The ground state's Fermi level lies about 0.2 eV below a gap of about 1.7 eV, with 2 holes between them for every 32 atoms."]}, "run_times": {"this_property": ["Our DFT code, r²SCAN single point with density of states (32 atoms, 7×7×7 k-mesh, 13×13×13 k-mesh for the density of states, spin-polarised): 2.5 min on 16 vCPUs (Intel Xeon)."]}}